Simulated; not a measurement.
{"formula": "ScLuO3", "space_group": "Ia-3", "property": "random alloy", "of": {"alloy": "(Sc1-xLux)2O3", "x": 0.5}, "method": {"name": "r²SCAN on a special quasirandom cell of 120 atoms, at 0 K and without the entropy of mixing; the gap is HSE06's without spin–orbit coupling, self-consistent on one k-point, plus what a dense mesh adds in the end members, and with degenerate band edges averaged", "program": "The DFT code, and icet 4.0 for the arrangement", "known_error": "In our tests on seven alloys with a gap and no moments, whose interaction parameters were between 0 and 0.25 eV, those lay 0.03 eV from measured or fitted values on average, usually above."}, "notes": ["The distances are means over each shared site's 6 nearest atoms.", "Sc is spread evenly over 2 kinds of site, though real atoms may prefer one.", "The formation energy is relative to hcp Lu (ferromagnetic in r²SCAN, unlike the real metal; the moments lower it by about 25 meV per atom), hcp Sc (ferromagnetic in r²SCAN, unlike the real metal; the moments lower it by about 40 meV per atom) and O₂ molecules."], "structure": {"cell": {"a": 10.1}, "sites": [[{"Sc": 0.5, "Lu": 0.5}, "8a", 0, 0, 0], [{"Sc": 0.5, "Lu": 0.5}, "24d", 0.2842, 0, 0.25], ["O", "48e", 0.0966, 0.1418, 0.6303]], "relaxed_in": "r²SCAN", "starting_structure": "one between the relaxed Sc2O3 and Lu2O3, both begun in the structure of Sc2O3, which is a measured one from the Crystallography Open Database"}, "values": {"band_gap_eV": null, "end_members_gaps_in_this_structure_eV": {"Sc2O3": 5.69, "Lu2O3": 5.36}, "mixing_energy_meV_per_atom": 14.9, "interaction_parameter_eV_per_shared_site": 0.149, "formation_energy_eV_per_atom": -3.844, "density_g_per_cm3": 6.91, "volume_Å3_per_atom": 12.88, "volume_above_vegards_law_percent": 0.1, "mean_nearest_neighbour_distances_Å": {"Sc–O": 2.14, "Lu–O": 2.21}}, "ground_state": {"method": "r²SCAN", "program": "dft", "energy_above_hull_meV_per_atom": 15}, "notes_on_the_results": {"notes": ["Its gap in HSE06 has no value. Taken as they stand, this cell's levels give 5.83 eV, but that is 0.3 eV above the line between the end members' gaps, and so small a cell probably lacks the clusters that would narrow it.", "The structure is the supercell's average, in Sc2O3's symmetry, and the atoms lie up to 0.14 Å from its sites. A learned potential took the relaxation's first steps, and DFT finished it.", "Another structure of this formula, one from the Materials Project in space group Pnma, lies 27 meV per atom above the crystal."]}, "run_times": {"this_property": ["The learned potential PET-MAD, first guess at the structure, which DFT may not use, 2 runs (40 atoms): 11 to 12 s each on 4 vCPUs.", "r²SCAN single point, 4 runs (40 atoms): from 25 s to 1.9 min (both of those: 3×3×3 k-mesh, spin-polarised) on 4 vCPUs, summing to 4.0 min.", "r²SCAN single point, 2 runs (40 atoms, 5×5×5 k-mesh): 10 to 21 s each on 16 vCPUs (AMD EPYC).", "r²SCAN relaxation, 3 runs: from 12 s (40 atoms, 3×3×3 k-mesh, 4 steps) to 7.9 min (120 atoms, 2×2×2 k-mesh, 5 steps) on 16 vCPUs (AMD EPYC), summing to 8.6 min.", "r²SCAN single point with band energies, 3 runs: from 8 s (40 atoms, 3×3×3 k-mesh, bands at 25 k-points) to 99 s (120 atoms, 1 k-point, bands at 2 k-points) on 16 vCPUs, summing to 2.7 min.", "r²SCAN single point with band energies, 4 runs (40 atoms, bands at 2 k-points): from 10 s (3×3×3 k-mesh) to 41 s (3 k-points) on 4 vCPUs, summing to 98 s.", "The learned potential PET-MAD, relaxations of the shaken end members, with the choice of their supercell (120 atoms): 74 s on 4 vCPUs (Intel Xeon).", "HSE06 single point with band energies, 3 runs (40 atoms, bands at 2 k-points): from 89 s (3 k-points) to 6.8 min (3×3×3 k-mesh) on 16 vCPUs (AMD EPYC), summing to 12 min.", "HSE06 single point with band energies (40 atoms, 3×3×3 k-mesh, bands at 2 k-points): 2.9 min on 32 vCPUs (Intel Xeon).", "icet and the learned potential PET-MAD, search for a special quasirandom structure, and its relaxation to start DFT from (120 atoms): 62 s on 4 vCPUs (Intel Xeon).", "r²SCAN+SOC single point with band energies, 3 runs: from 41 s (40 atoms, 3 k-points, bands at 2 k-points) to 26 min (120 atoms, 1 k-point, bands at 1 k-point) on 16 vCPUs (AMD EPYC), summing to 29 min.", "HSE06 single point with unfolded bands (120 atoms, 1 k-point, bands at 2 k-points): 20 min on 16 vCPUs (AMD EPYC).", "Together these used 22 vCPU-hours.", "Its runs, timed or not, include those on its pure end members."]}}